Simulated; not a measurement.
{"formula": "Sr2Pd3Ga4Al", "space_group": "P-4m2", "property": "optical response and colour of a metal", "method": {"name": "r²SCAN", "program": "dft", "known_error": "In our tests on 21 metals, its reflectance near 633 nm missed the measured one by 4 percentage points in the median, but by 19 to 28 in copper, TiN and AuAl₂, and in an earlier test by 38 in VN."}, "notes": ["The spectrum is that of independent particles, without local fields or spin–orbit coupling. The free electrons' damping isn't calculated, but taken as 0.1 eV. The transitions between bands are smeared by 0.1 eV, and their lifetimes, which would smooth peaks and dips, are left out.", "A reflectance is a flat surface's at normal incidence, and the colour is that of its mirror reflection in daylight. They and ε are means over polarisations. The film is free-standing and has that mean ε, and the sunlight is AM1.5G. The sphere is far smaller than the wavelength, and a value for a range is a mean over photon energy.", "The lowest plasmon is taken as the first energy at which ε₁ rises through zero with an ε₂ under 2, or under 5 if that zero is sharp. The strongest peak of energy loss can lie far higher. Over 8 eV ε₁ often grazes zero, so the plasmon can be many eV wide, and another zero could have counted. Its energy hasn't been tested against measurement."], "structure": {"cell": {"a": 4.315, "c": 10.815}, "sites": [["Sr", "2g", 0, 0.5, 0.2523], ["Pd", "1a", 0, 0, 0], ["Pd", "2g", 0, 0.5, 0.6262], ["Ga", "1c", 0.5, 0.5, 0.5], ["Ga", "1d", 0, 0, 0.5], ["Ga", "2g", 0, 0.5, 0.865], ["Al", "1b", 0.5, 0.5, 0]], "relaxed_in": "r²SCAN", "starting_structure": "a calculated one from the Alexandria database"}, "values": {"unscreened_plasma_energy_of_free_electrons_eV": 4.77, "least_unscreened_plasma_energy_over_polarisations_eV": 3.09, "polarisation_of_plasmon_and_onset": "across c", "lowest_plasmon_eV": 12.59, "interband_onset_eV": null, "reflectance_percent": {"450 nm": 57, "550 nm": 58, "633 nm": 69, "650 nm": 71}, "permittivity_at_633_nm": {"ε1": -11, "ε2": 10}, "interband_ε2": {"0.5 eV": 89, "0.75 eV": 43, "1 eV": 35, "1.25 eV": 23, "1.5 eV": 19, "2 eV": 9.2, "3 eV": 5.4, "5 eV": 5.0}, "plasmonic_quality_−ε1/ε2_at_633_nm": 1.1, "colour_CIELAB": {"L*": 82, "a*": 3, "b*": 4, "C*": 5}, "sunlight_absorbed_by_an_opaque_piece_percent": 30, "daylight_through_a_10_nm_film_percent": 38, "width_of_hyperbolic_range_eV": 0.0, "absorption_of_a_small_sphere_in_water_um2_per_um3": {"400 to 700 nm": 30, "700 to 1350 nm": 4.2}, "mean_interband_ε2_from_800_to_2500_nm": 37}, "ground_state": {"method": "r²SCAN", "program": "dft", "energy_above_hull_meV_per_atom": 81, "magnetic_order": "none"}, "notes_on_the_results": {"notes": ["The free electrons' plasma energy is 4.77 eV (5.4 across c and 3.1 along c). The plasmon is given for light polarised across c, where the crystal conducts best. That polarisation's ε₁ first rises through zero at 6.58 eV, but with an ε₂ of 3.5 that is too damped to count as a plasmon. With such a loss a zero counts only if its width is under a fifth of its energy, and this one's width is 3.83 eV. The lowest zero that is sharp, or has little loss, is the plasmon at 12.59 eV.", "Up to 8 eV, the mean ε₂ of the transitions between bands has local peaks of 6.8 at 3.8 eV and 4.3 at 7.2 eV. For light polarised across c, the ε₂ of the transitions between bands is already over 1 at 0.3 eV, the lowest energy that is looked at, so no onset is given. A clear window, in which it stays under 1 just above the plasmon, is looked for only where the plasmon lies under 5 eV.", "At 633 nm, depending on the polarisation, it reflects 66% across c and 76% along c, a contrast of 10 points.", "The absorption of a small sphere of it in water has no strong, clear peak between 0.5 and 5 eV, but rises to 91 μm² per μm³ by 5 eV. The sphere's plasmon needs ε₁ near −3.5 and a small ε₂.", "From 3.18 eV to 3.81 eV, ε₁ is negative for one polarisation and positive for another, and that is the widest of several such stretches. But to count as hyperbolic it has to be larger in size than ε₂ in both, and no such range is 0.05 eV wide. Within that stretch it comes nearest at 3.52 eV, where ε is −1.7 + 5.9i across c and 1.5 + 6.8i along c."]}, "run_times": {"this_property": ["r²SCAN single point with independent-particle optics (10 atoms, 294 k-points, 147-point k-mesh for the optics, 152 bands, k·p interpolation between the k-points): 93 s on 4 vCPUs (AMD EPYC)."]}}